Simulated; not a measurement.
{"formula": "Hg2CdTe2S", "space_group": "Cmc2_1", "property": "Seebeck coefficient against doping and temperature", "of": {"carriers": "electrons"}, "method": {"name": "Boltzmann equation at a constant relaxation time, on r²SCAN's bands with spin–orbit coupling and without rVV10", "program": "The DFT code and BoltzTraP2 26.3.1", "known_error": "In our tests on six undoped semimetals at 300 K, it had the wrong sign in four, and missed the measured coefficients by 9 to 177 μV/K. In later tests with the DFT code on ScAs and WSi₂, whose bands overlap by over 1 eV, it had the right signs, and missed their small coefficients by up to 7 μV/K. In our tests on 18 doped crystals with gaps under 1 eV in r²SCAN, it missed 76 measured coefficients by 24 μV/K in the median, and nine in ten by under 100."}, "notes": ["BoltzTraP2 interpolated the bands from 92 k-points that symmetry leaves distinct, and misses further points near the edges by about 2 meV.", "The undoped values hang on the gap, and the coefficient above all on the assumption that electrons and holes have the same relaxation time.", "Each mass is that of one parabolic band with as many electrons and the same conductivity or Seebeck coefficient. Those are of the electrons alone, and count the undoped crystal's own among them.", "The values without an axis are for grains of all orientations side by side.", "While one sign of carrier conducts, the coefficient depends on how the relaxation time changes with energy, and not on its length. The second set of values has scattering in proportion to the density of states, which in doped crystals missed measurements by more, nearly always falling short, and sometimes had the wrong sign.", "Doping only moves the Fermi level in the static crystal's bands, which is crude at 10²¹ per cm³. Phonon drag and polarons are left out, and whether the crystal can be so doped or so heated isn't calculated.", "The remaining notes are on the crystal's structure and ground state.", "The ground state's two gaps alone don't show whether spin–orbit coupling has inverted the bands.", "With spin–orbit coupling a gap in r²SCAN+rVV10 is usually too narrow, unless the bands are inverted, so it needn't be nearer the real one than the gap without."], "caution": "Some of these results are doubtful; see the notes after them.", "structure": {"cell": {"a": 13.361, "b": 7.68, "c": 7.307}, "sites": [["Hg", "8b", 0.1575, 0.1805, 0], ["Cd", "4a", 0, 0.3595, 0.4562], ["Te", "8b", 0.1608, 0.1709, 0.6125], ["S", "4a", 0, 0.3436, 0.1097]], "relaxed_in": "r²SCAN+rVV10", "starting_structure": "a calculated one from the Alexandria database"}, "values": {"net_doping_per_cm3": [1e+18, 1e+19, 1e+20, 1e+21], "seebeck_coefficient_microvolt_per_K": {"300 K": [-90, -40, null, null], "600 K": [-118, -78, null, null], "900 K": [-106, -105, null, null]}, "seebeck_coefficient_with_scattering_by_density_of_states_microvolt_per_K": {"300 K": [-20, -3, null, null], "600 K": [-44, -7, null, null], "900 K": [-42, -18, null, null]}, "seebeck_coefficient_by_axis_microvolt_per_K": {"a": {"300 K": [-88, -38, null, null], "600 K": [-116, -76, null, null], "900 K": [-108, -103, null, null]}, "b": {"300 K": [-89, -39, null, null], "600 K": [-115, -77, null, null], "900 K": [-102, -104, null, null]}, "c": {"300 K": [-95, -41, null, null], "600 K": [-123, -81, null, null], "900 K": [-108, -109, null, null]}}, "conductivity_over_relaxation_time_1e18_per_ohm_m_s": {"300 K": [0.61, 3.1, null, null], "600 K": [0.88, 3.0, null, null], "900 K": [1.7, 3.0, null, null]}, "conductivity_over_relaxation_time_by_axis_1e18_per_ohm_m_s": {"a": {"300 K": [0.68, 3.3, null, null], "600 K": [0.97, 3.2, null, null], "900 K": [1.8, 3.2, null, null]}, "b": {"300 K": [0.59, 3.0, null, null], "600 K": [0.85, 2.9, null, null], "900 K": [1.6, 2.9, null, null]}, "c": {"300 K": [0.55, 3.1, null, null], "600 K": [0.82, 2.9, null, null], "900 K": [1.7, 3.0, null, null]}}, "undoped_seebeck_coefficient_microvolt_per_K": {"300 K": -151, "600 K": -113, "900 K": -102}, "undoped_seebeck_coefficient_with_scattering_by_density_of_states_microvolt_per_K": {"300 K": -112, "600 K": -57, "900 K": -46}, "undoped_seebeck_coefficient_by_axis_microvolt_per_K": {"a": {"300 K": -147, "600 K": -113, "900 K": -105}, "b": {"300 K": -149, "600 K": -109, "900 K": -98}, "c": {"300 K": -159, "600 K": -118, "900 K": -103}}, "undoped_conductivity_over_relaxation_time_1e18_per_ohm_m_s": {"300 K": 0.14, "600 K": 0.72, "900 K": 1.6}, "undoped_conductivity_over_relaxation_time_by_axis_1e18_per_ohm_m_s": {"a": {"300 K": 0.16, "600 K": 0.79, "900 K": 1.7}, "b": {"300 K": 0.14, "600 K": 0.7, "900 K": 1.5}, "c": {"300 K": 0.12, "600 K": 0.67, "900 K": 1.6}}, "undoped_carriers_of_each_sign_per_cm3": {"300 K": 1.6e+17, "600 K": 1.4e+18, "900 K": 4.5e+18}, "fermi_level_above_the_conduction_band_bottom_eV": {"300 K": [0.11, 0.32, null, null], "600 K": [0.12, 0.3, null, null], "900 K": [0.18, 0.29, null, null]}, "conductivity_mass_in_electron_masses": {"300 K": [0.047, 0.09, null, null], "600 K": [0.063, 0.094, null, null], "900 K": [0.086, 0.1, null, null]}, "seebeck_mass_in_electron_masses": {"300 K": [0.032, 0.062, null, null], "600 K": [0.043, 0.063, null, null], "900 K": [0.057, 0.068, null, null]}, "highest_power_factor_over_relaxation_time_1e10_W_per_m_K2_s": {"300 K": 0.5, "600 K": 1.8, "900 K": 3.7}, "doping_at_that_power_factor_per_cm3": {"300 K": 6e+18, "600 K": 1e+19, "900 K": 3e+19}, "seebeck_coefficient_at_that_power_factor_microvolt_per_K": {"300 K": -49, "600 K": -75, "900 K": -79}, "with_a_coefficient_of_at_least_100_microvolt_per_K": {"highest_power_factor_over_relaxation_time_1e10_W_per_m_K2_s": {"300 K": 0.49, "600 K": 1.7, "900 K": 3.5}, "doping_at_that_power_factor_per_cm3": {"300 K": 7e+17, "600 K": 4e+18, "900 K": 1e+19}, "seebeck_coefficient_at_that_power_factor_microvolt_per_K": {"300 K": -101, "600 K": -100, "900 K": -101}}, "gap_of_these_bands_eV": 0.09}, "ground_state": {"method": "r²SCAN+rVV10", "program": "dft", "energy_above_hull_meV_per_atom": 56, "magnetic_order": "none"}, "notes_on_the_results": {"notes": ["The undoped crystal's own electrons and holes change the coefficient by 10 μV/K or more up to 10¹⁸ per cm³ at 600 K and up to 10¹⁹ at 900 K, and the second set's often at heavier doping and lower temperature too. Those values hang on the gap, and on giving electrons and holes the same relaxation time. r²SCAN usually makes a gap too narrow. HSE06 gives these bands a gap of 0.47 eV.", "The bands have a gap of 0.09 eV, against a gap of 0.24 eV without spin–orbit coupling. A narrow gap or an overlap can change much with the method, and these results with it.", "Within 0.3 eV of their bottom, the conduction bands have minima at Γ (one valley).", "A null Seebeck coefficient at one doping is where the Fermi level would lie over 0.5 eV beyond the gap, which wasn't calculated.", "The highest power factor is sought among the dopings of 10¹⁷ to 10²¹ per cm³ that give the coefficient the carriers' own sign, and leave the Fermi level within 0.5 eV of the gap. At 300, 600 and 900 K its coefficient is under 100 μV/K in size, so the carriers' own conduction of heat would leave a poor thermoelectric.", "The remaining notes are on the crystal's structure and ground state.", "In r²SCAN+rVV10, a gap as narrow as this crystal's is often half the real one, or less."]}, "run_times": {"this_property": ["r²SCAN single point, 2 runs (12 atoms): 11 s (36 k-points) and 25 s (5×5×5 k-mesh) on 4 vCPUs (AMD EPYC 9R45).", "r²SCAN single point with band energies, 2 runs (12 atoms, 72 k-points): 18 s (bands at 4 k-points) and 70 s (bands at 76 k-points) on 4 vCPUs.", "r²SCAN single point with band energies (12 atoms, 72 k-points, bands at 4 k-points): 7 s on 16 vCPUs (AMD EPYC).", "r²SCAN+SOC single point with band energies, 4 runs (12 atoms, 72 k-points): from 28 s (bands at 10 k-points) to 62 s (bands at 64 k-points) on 16 vCPUs (AMD EPYC), summing to 2.7 min.", "BoltzTraP2, band interpolation and Boltzmann transport (12 atoms, 16 bands, 92 irreducible k-points): 8 s on 4 vCPUs (Intel Xeon).", "BoltzTraP2, band interpolation and search for valleys (12 atoms, 16 bands, 92 irreducible k-points): 5 s on 4 vCPUs (Intel Xeon).", "Together these used 54 vCPU-minutes."]}}